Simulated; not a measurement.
{"formula": "CsPrZnTe3", "space_group": "Cmcm", "property": "lattice thermal conductivity", "of": {"temperature_K": 300}, "method": {"name": "the phonons' Boltzmann equation with three-phonon, four-phonon and isotope scattering, and wave-like tunnelling between branches, on forces from r²SCAN+rVV10", "program": "Our DFT code, phono3py 4.13 and FourPhonon 1.3, with our own scripts for the force constants", "known_error": "In our test of r²SCAN near 300 K on 44 crystals that are bonded in three dimensions, it lay typically 13% above single crystals' measured values and 50% above polycrystals', and one in ten was off by a factor of 2."}, "notes": ["The conductivity is a mean over directions, for the perfect lattice as it is at 0 K, whether or not that survives to this temperature.", "The force constants were fitted to the forces in 118 randomly displaced supercells, with Born charges found by perturbation theory in our DFT code with r²SCAN.", "The strongest bonds set the cubic forces' share, which says little of a loosely held atom.", "The carriers' medians are weighted by the heat that each mode carries, and that of the free path needn't be the product of the other two. These medians follow whichever modes still carry the heat, so more scattering can raise them.", "The carriers' speed along a direction is only its part that way, and the figures that name no direction are of the mean.", "Branches are counted from the lowest at each wavevector.", "The phonons' mesh has 750 wavevectors, and a listed mode's share of the heat is that of all its equivalent wavevectors together. The modes nearest Γ also stand for the longer waves that the mesh misses, so their shares, and those of the lowest frequencies, depend on the mesh.", "Tunnelling between branches is in the conductivity, and is left out of the shares of the heat and of the medians.", "The 4f levels of Pr, which scatter phonons and hold heat in a real crystal, are left out.", "An element's sites are numbered in the order in which the structure lists them.", "Wavevectors q are in the reciprocal axes of the conventional cell. After ≡ comes the shortest equivalent one.", "Our tests of these vibrations against measurement had no crystal with a partly filled 4f shell in the core.", "The values leave out spin–orbit coupling.", "The remaining notes are on the crystal's structure and ground state.", "Pr is calculated as trivalent, with its 4f electrons held in the core, so their moment and levels are left out. Its PAW file is pslibrary's, regenerated with an added f projector that was set by agreement with VASP.", "The gap in r²SCAN+rVV10 is typically 20 to 30% too narrow, by our tests.", "With spin–orbit coupling a gap in r²SCAN+rVV10 is usually too narrow, so it needn't be nearer the real one than the gap without.", "The ground state's values with spin–orbit coupling are our DFT code's without it, plus the changes that VASP finds in r²SCAN, since our DFT code can't add it with our PAW files that hold 4f electrons in the core."], "caution": "Some of these results are doubtful; see the notes after them.", "structure": {"cell": {"a": 4.498, "b": 16.671, "c": 12.006}, "sites": [["Cs", "4c", 0, 0.2576, 0.25], ["Pr", "4a", 0, 0, 0], ["Zn", "4c", 0, 0.5409, 0.25], ["Te", "4c", 0, 0.9417, 0.25], ["Te", "8f", 0, 0.3729, 0.565]], "relaxed_in": "r²SCAN+rVV10", "starting_structure": "a measured one from the Crystallography Open Database"}, "values": {"conductivity_W_per_m_K": 0.89, "conductivity_by_axis_W_per_m_K": {"a": 1.5, "b": 0.39, "c": 0.84}, "isotopically_pure_conductivity_W_per_m_K": 0.9, "conductivity_in_100_nm_grains_W_per_m_K": 0.76, "conductivity_by_axis_within_one_100_nm_grain_W_per_m_K": {"a": 1.2, "b": 0.32, "c": 0.74}, "frequency_below_which_heat_is_carried_in_100_nm_grains_cm-1": {"50%": 34, "90%": 109}, "percent_of_heat_by_the_lowest_three_branches_in_100_nm_grains": 47, "lattice_thermal_diffusivity_mm2_per_s": 0.83, "isochoric_heat_capacity_MJ_per_m3_K": 1.08, "heat_carriers": {"median_free_path_nm": 12, "median_speed_km_per_s": 1.3, "median_lifetime_ps": 9.3, "percent_of_heat_capacity_that_carries_half_the_heat": 2.7}, "heat_carriers_along_the_best_direction": {"median_speed_km_per_s": 1.2, "median_lifetime_ps": 9.3, "percent_of_heat_capacity_that_carries_half_the_heat": 1.7}, "heat_carriers_along_the_worst_direction": {"median_speed_km_per_s": 0.82, "median_lifetime_ps": 14, "percent_of_heat_capacity_that_carries_half_the_heat": 0.42}, "frequency_below_which_heat_is_carried_cm-1": {"50%": 30, "90%": 88}, "percent_of_heat_by_frequency_cm-1": {"0 to 20": 27, "20 to 40": 38, "40 to 60": 15, "60 to 80": 9, "80 to 100": 3, "100 to 120": 2, "120 to 140": 3, "over 140": 4}, "percent_of_heat_by_branch": {"1": 17, "2": 18, "3": 17, "4": 10, "5": 7, "6": 2, "7 to 36": 29}, "modes_that_carry_the_most_heat": [{"branch": 3, "at": "q = (1/15, 0, 0)", "equivalent_wavevectors": 2, "frequency_cm-1": 15, "speed_km_per_s": 3.0, "lifetime_ps": 64, "percent_of_heat": 3.3}, {"branch": 2, "at": "q = (1/15, 0, 1/5)", "equivalent_wavevectors": 4, "frequency_cm-1": 15, "speed_km_per_s": 1.7, "lifetime_ps": 47, "percent_of_heat": 1.5}, {"branch": 3, "at": "q = (0, 1/5, 0)", "equivalent_wavevectors": 2, "frequency_cm-1": 9, "speed_km_per_s": 2.1, "lifetime_ps": 73, "percent_of_heat": 1.4}, {"branch": 3, "at": "q = (1/15, 1/5, 0)", "equivalent_wavevectors": 4, "frequency_cm-1": 18, "speed_km_per_s": 2.8, "lifetime_ps": 18, "percent_of_heat": 1.4}, {"branch": 2, "at": "q = (1/15, 1/5, 0)", "equivalent_wavevectors": 4, "frequency_cm-1": 9, "speed_km_per_s": 1.4, "lifetime_ps": 66, "percent_of_heat": 1.3}, {"branch": 2, "at": "q = (0, 0, 1/5)", "equivalent_wavevectors": 2, "frequency_cm-1": 10, "speed_km_per_s": 1.7, "lifetime_ps": 58, "percent_of_heat": 1.2}, {"branch": 2, "at": "q = (1/15, 1/5, 1/5)", "equivalent_wavevectors": 8, "frequency_cm-1": 16, "speed_km_per_s": 1.5, "lifetime_ps": 23, "percent_of_heat": 1.0}, {"branch": 1, "at": "q = (1/15, 0, 0)", "equivalent_wavevectors": 2, "frequency_cm-1": 9, "speed_km_per_s": 1.7, "lifetime_ps": 56, "percent_of_heat": 1.0}], "heat_capacity_weighted_anharmonic_linewidth_percent_of_frequency": 3.1, "cubic_forces_at_classical_thermal_displacements_percent_of_harmonic": 23, "four_phonon_percent_of_heat_carrying_phonons_scattering": 12, "tunnelling_percent_of_conductivity": 10}, "ground_state": {"method": "r²SCAN+rVV10", "program": "our DFT code", "energy_above_hull_meV_per_atom": 0, "magnetic_order_without_4f_moments": "none"}, "notes_on_the_results": {"notes": ["The conductivity would be 14% higher without four-phonon scattering, and 2% lower in the relaxation-time approximation.", "Our own correction for the longest sound waves, which phono3py's mesh samples poorly, gives 7% of the conductivity.", "The grains' walls are taken to scatter every phonon. The conductivity in grains includes 0.09 W/(m K) of tunnelling, which was calculated again with the walls' scattering added to the modes' widths. The values by axis within one grain include tunnelling.", "Tunnelling isn't calculated again for the mean values without four-phonon scattering and with one isotope of each element, but is held at 0.09 W/(m K).", "By the fitted force constants, the lowest optical mode at Γ is 23 cm⁻¹, with 42% of its kinetic energy on Te (28% on Te2 and 14% on Te1), 29% on Pr and 28% on Cs; and the lowest mode of the waves that double the cell, at the zone-boundary point q = (1, 0, 0) ≡ (0, 1, 0), is 11 cm⁻¹, moving the atoms mostly along c, with 51% of its kinetic energy on Te (35% on Te2 and 16% on Te1), 22% on Pr and 20% on Cs. Under 40 cm⁻¹ the fit can be off by tens of cm⁻¹, and can hide a weak instability. A mode can be low because its atoms are heavy, so these shares needn't show which atom is held most loosely.", "A separate calculation of its harmonic spectrum, by frozen waves, found no imaginary mode at its own wavevectors.", "The remaining notes are on the crystal's structure and ground state.", "The ground state's band edges weren't searched for again with spin–orbit coupling, so its gap with that may be too wide."]}, "run_times": {"this_property": ["Drawing of randomly displaced supercells: 2 s on 4 vCPUs (AMD EPYC).", "Our DFT code, r²SCAN+rVV10 single point, 122 runs: from 10 s (48 atoms, 4 k-points) to 44 s (60 atoms, 2×2×2 k-mesh) on 16 vCPUs, summing to 40 min.", "Our DFT code, r²SCAN DFPT permittivity and Born charges with their ground state (12 atoms, 48 k-points, 256-point k-mesh for the field's response in a reduced basis): 5.6 min on 16 vCPUs (AMD EPYC).", "phono3py and FourPhonon, phonon Boltzmann transport with three-phonon scattering and randomly sampled four-phonon processes, after a fit of force constants to given forces (12 atoms, 750 three-phonon q-points): 3.6 min on 16 vCPUs (AMD EPYC).", "Together these used 13 vCPU-hours."]}}